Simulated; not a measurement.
{"formula": "BaIr2Sn2", "space_group": "I4/mmm", "property": "Mössbauer parameters", "of": {"nucleus": "119Sn"}, "method": {"name": "r²SCAN", "program": "dft", "known_error": "In our tests its isomer shifts missed 27 measured ones by 0.12 mm/s on average, and its splittings were typically a quarter off, and too large for tin(II)."}, "notes": ["The parameters are for atoms at rest. Velocities are for the γ ray of 23.87 keV. The splitting has the sign of eQVzz, for the excited level's tabulated quadrupole moment Q of −132 mb (Stone, IAEA, INDC(NDS)-0833, 2021).", "The isomer shift is against CaSnO₃ or SnO₂, from the density at the nucleus by a straight line that is fitted to the measured shifts of 27 sites. How well it ranks similar crystals hasn't been tested.", "Spin–orbit coupling is left out, which can move the gradients at and beside Ir and Sn. In our tests it moved some heavy elements' by next to nothing, and Bi's in Bi₂Se₃ by over half."], "caution": "The crystal's structure or ground state is in some doubt; see the notes after the results.", "values": {"sites": {"Sn": {"isomer_shift_mm_per_s": 1.71, "quadrupole_splitting_mm_per_s": -0.7, "Vzz_1e21_V_per_m2": 8.49, "asymmetry": 0, "Vzz_axis": "along c"}}}, "structure": {"cell": {"a": 4.471, "c": 12.03}, "sites": [["Ba", "2a", 0, 0, 0], ["Ir", "4d", 0, 0.5, 0.25], ["Sn", "4e", 0, 0, 0.3636]], "relaxed_in": "r²SCAN", "starting_structure": "a calculated one from the Alexandria database"}, "ground_state": {"method": "r²SCAN", "program": "dft", "energy_above_hull_meV_per_atom": 27, "magnetic_order": "none"}, "notes_on_the_results": {"notes": ["By Löwdin's projections, Sn's valence shell holds 1.36 s and 2.77 p electrons, of which the p orbital along the axis of Vzz holds 0.88 electrons, and the two across it 0.95 each on average. These counts move charge from anions to cations, so they compare only between sites with like neighbours, and to about 0.03 electron. In our tests an imbalance of under 0.2 electron followed the gradient poorly. In a few test crystals an s electron was worth about +3.6 mm/s of shift, and a p electron −0.4.", "The remaining notes are on the crystal's structure and ground state.", "Another structure of this formula, one from OQMD in space group P4/nmm, lies 13 meV per atom below the crystal."]}, "run_times": {"this_property": ["r²SCAN single point with electric field gradients (5 atoms, 3,888 k-points): 11 s on 16 vCPUs (AMD EPYC).", "r²SCAN single point with electric field gradients (5 atoms, 1,600 k-points): 17 s on 4 vCPUs (AMD EPYC).", "r²SCAN single point (5 atoms, 864 k-points): 19 s on 4 vCPUs (AMD EPYC).", "Together these used 5.3 vCPU-minutes."]}}